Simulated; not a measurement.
{"formula": "CsReCl6", "space_group": "C2/c", "property": "electric field gradients and quadrupole couplings", "method": {"name": "r²SCAN+rVV10", "program": "dft", "known_error": "In our tests on 74 crystals, none a known magnet or with a U, 83 quadrupole couplings lay typically 10% from the measured ones, but small ones can be far off, and in four salts with nearly degenerate d orbitals Fe's Mössbauer splittings were mostly 1.6 to 3 times too large."}, "notes": ["The gradients are for atoms at rest. Vzz is the tensor's principal value of largest size. A coupling is the size of eQVzz/h, for the isotope's tabulated quadrupole moment Q (Stone, IAEA, INDC(NDS)-0833, 2021). A site's number counts its element's sites in the structure's order. The gradients are calculated with harder PAW data than usual, which can change the gradients at elements other than Re by about a tenth.", "Spin–orbit coupling is left out, which can move the gradients at and beside Re. In our tests it moved some heavy elements' by next to nothing, and Bi's in Bi₂Se₃ by over half.", "The gradients are those of the magnetic state, whose order, uneven filling of the orbitals or slight distortion can give a site a gradient or an asymmetry that the structure's symmetry forbids. Where it makes a site's atoms differ, the largest is given. An NQR line leaves out the hyperfine field of that order, which would split it.", "The remaining notes are on the crystal's structure and ground state.", "Without a U, r²SCAN+rVV10 can turn an insulating oxide or halide with moments into a metal.", "The magnetic orders were compared without spin–orbit coupling, which is strong on Re, and can change which is lowest.", "r²SCAN+rVV10 can give a metal moments that are too large, or that the real one lacks, and can choose the wrong order."], "caution": "Some of these results are doubtful; see the notes after them.", "structure": {"cell": {"a": 11.824, "b": 6.148, "c": 12.128, "beta": 101.68}, "sites": [["Cs", "4e", 0, 0.1089, 0.25], ["Re", "4c", 0.25, 0.25, 0], ["Cl", "8f", 0.0781, 0.3893, 0.8983], ["Cl", "8f", 0.1536, 0.0596, 0.5393], ["Cl", "8f", 0.2139, 0.4185, 0.1609]], "relaxed_in": "r²SCAN+rVV10", "starting_structure": "a calculated one from the Open Quantum Materials Database"}, "values": {"sites": {"Cs": {"Vzz_1e21_V_per_m2": -1.73, "asymmetry": 0.0, "isotope": "133Cs", "quadrupole_coupling_size_MHz": 0.143, "highest_NQR_line_MHz": 0.031}, "Re": {"Vzz_1e21_V_per_m2": 11.4, "asymmetry": 0.41, "Vzz_axis": "at 29° to its shortest bond (to Cl)", "isotope": "187Re", "quadrupole_coupling_size_MHz": 536, "highest_NQR_line_MHz": 156}, "Cl1": {"Vzz_1e21_V_per_m2": 14.0, "asymmetry": 0.07, "isotope": "35Cl", "quadrupole_coupling_size_MHz": 27.6, "highest_NQR_line_MHz": 13.8}, "Cl2": {"Vzz_1e21_V_per_m2": 13.3, "asymmetry": 0.31, "isotope": "35Cl", "quadrupole_coupling_size_MHz": 26.4, "highest_NQR_line_MHz": 13.4}, "Cl3": {"Vzz_1e21_V_per_m2": 14.2, "asymmetry": 0.18, "isotope": "35Cl", "quadrupole_coupling_size_MHz": 28.1, "highest_NQR_line_MHz": 14.1}}}, "ground_state": {"method": "r²SCAN+rVV10", "program": "dft", "energy_above_hull_meV_per_atom": 1, "magnetic_order": "ferromagnetic"}, "notes_on_the_results": {"notes": ["By Löwdin's projections, Re's d orbitals hold 5.21 electrons, and dxy + dx²−y² − (dxz + dyz)/2 − dz² is +0.16, with z along the axis of Vzz. These counts move charge from anions to cations, so they compare only between sites with like neighbours, and to about 0.03 electron. A positive imbalance makes Vzz more positive, but uneven p orbitals, which aren't counted, often outweigh it.", "At Cs, Cl1, Cl2 and Cl3, a coarser mesh of k-points may change the gradient by up to a quarter, or by 0.04 × 10²¹ V/m² where it is small.", "The remaining notes are on the crystal's structure and ground state.", "Spin–orbit coupling takes the ground state's density of states at the Fermi level from 0.63 to 0.42 per eV per atom. So large a change may come from a sharp peak, and is then unreliable."]}, "run_times": {"this_property": ["r²SCAN+rVV10 single point with electric field gradients, 2 runs (16 atoms, spin-polarised, 800 eV cutoff): 6.0 min (240 k-points) and 15 min (540 k-points) on 16 vCPUs (Intel Xeon).", "r²SCAN+rVV10 single point (16 atoms, 240 k-points, spin-polarised): 2.7 min on 16 vCPUs (Intel Xeon).", "Together these used 6.3 vCPU-hours."]}}